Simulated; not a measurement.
{"formula": "La2Pt2O7", "space_group": "Fd-3m", "property": "Seebeck coefficient against doping and temperature", "of": {"carriers": "electrons"}, "method": {"name": "Boltzmann equation at a constant relaxation time, on HSE06's bands with spin–orbit coupling, as our own script fitted them to its levels and r²SCAN's", "program": "The DFT code and BoltzTraP2 26.3.1", "known_error": "In our only tests with gaps over 1 eV in r²SCAN, on three oxides and TiCoSb, whose gaps reach 2.2 eV, it fell short of all 14 measured coefficients, typically by a third."}, "notes": ["BoltzTraP2 interpolated the bands from 40 k-points that symmetry leaves distinct, and misses further points near the edges by about 2 meV.", "Each mass is that of one parabolic band with as many electrons and the same conductivity or Seebeck coefficient.", "While one sign of carrier conducts, the coefficient depends on how the relaxation time changes with energy, and not on its length. The second set of values has scattering in proportion to the density of states, which in doped crystals missed measurements by more, nearly always falling short, and sometimes had the wrong sign.", "The highest power factor is sought among the dopings of 10¹⁷ to 10²¹ per cm³ that give the coefficient the carriers' own sign, and leave the Fermi level within 0.5 eV of the gap.", "Doping only moves the Fermi level in the static crystal's bands, which is crude at 10²¹ per cm³. Phonon drag and polarons are left out, and whether the crystal can be so doped or so heated isn't calculated.", "The remaining notes are on the crystal's structure and ground state.", "In our tests on compounds of Rh, Ir, Pd, Pt or Au with oxygen or a halogen, the gap in r²SCAN was typically 30 to 50% narrower than HSE06's, which may itself be too wide."], "structure": {"origin_choice": 2, "cell": {"a": 10.541}, "sites": [["La", "16c", 0, 0, 0], ["Pt", "16d", 0.5, 0.5, 0.5], ["O", "8a", 0.125, 0.125, 0.125], ["O", "48f", 0.4188, 0.125, 0.125]], "relaxed_in": "r²SCAN", "starting_structure": "a calculated one from the Materials Project"}, "values": {"net_doping_per_cm3": [1e+18, 1e+19, 1e+20, 1e+21], "seebeck_coefficient_microvolt_per_K": {"300 K": [-540, -343, -160, -45], "600 K": [-631, -434, -241, -87], "900 K": [-686, -488, -292, -120]}, "seebeck_coefficient_with_scattering_by_density_of_states_microvolt_per_K": {"300 K": [-487, -292, -118, -17], "600 K": [-576, -379, -188, -38], "900 K": [-626, -428, -234, -63]}, "conductivity_over_relaxation_time_1e18_per_ohm_m_s": {"300 K": [0.03, 0.3, 2.9, 25], "600 K": [0.028, 0.28, 2.7, 24], "900 K": [0.026, 0.26, 2.5, 22]}, "fermi_level_above_the_conduction_band_bottom_eV": {"300 K": [-0.1, -0.04, 0.04, 0.23], "600 K": [-0.25, -0.13, 0.0, 0.21], "900 K": [-0.43, -0.25, -0.06, 0.19]}, "conductivity_mass_in_electron_masses": {"300 K": [0.95, 0.95, 0.96, 1.1], "600 K": [1.0, 1.0, 1.0, 1.2], "900 K": [1.1, 1.1, 1.1, 1.3]}, "seebeck_mass_in_electron_masses": {"300 K": [1.4, 1.4, 1.4, 1.5], "600 K": [1.5, 1.5, 1.5, 1.5], "900 K": [1.5, 1.5, 1.5, 1.5]}, "highest_power_factor_over_relaxation_time_1e10_W_per_m_K2_s": {"300 K": 7.6, "600 K": 20, "900 K": 33}, "doping_at_that_power_factor_per_cm3": {"300 K": 1e+20, "600 K": 4e+20, "900 K": 6e+20}, "seebeck_coefficient_at_that_power_factor_microvolt_per_K": {"300 K": -136, "600 K": -139, "900 K": -153}, "gap_of_these_bands_eV": 2.43}, "ground_state": {"method": "r²SCAN", "program": "dft", "energy_above_hull_meV_per_atom": 1, "magnetic_order": "none"}, "notes_on_the_results": {"notes": ["The bands are r²SCAN's, corrected by a fit to HSE06's own levels at 33 k-points. Near the edges the fit misses a point that is left out of it by about 2 meV, on average.", "The bands have a gap of 2.43 eV, against a gap of 1.17 eV in r²SCAN with spin–orbit coupling. HSE06 places f bands only roughly, so these results would be unreliable if the narrow f bands of La lay near a band edge, which this calculation doesn't tell.", "Within 0.3 eV of their bottom, the conduction bands have minima at Γ (one valley, shared by 2 bands)."]}, "run_times": {"this_property": ["r²SCAN+SOC single point with band energies, 6 runs (22 atoms, 3×3×3 k-mesh): from 7 s (bands at 3 k-points) to 33 s (bands at 61 k-points) on 16 vCPUs (AMD EPYC), summing to 77 s.", "Gaussian-process model of a hybrid's correction to the bands, 3 runs: 1 s each on 4 vCPUs (Intel Xeon), summing to 3 s.", "HSE06+SOC single point with band energies, 4 runs (22 atoms, 16 k-points, light settings): from 63 s to 2.2 min (both of those: bands at 6 k-points) on 32 vCPUs, summing to 6.1 min.", "BoltzTraP2, band interpolation and Boltzmann transport (22 atoms, 14 bands, 40 irreducible k-points): 5 s on 4 vCPUs (Intel Xeon).", "BoltzTraP2, band interpolation and search for valleys (22 atoms, 14 bands, 40 irreducible k-points): 2 s on 4 vCPUs (Intel Xeon).", "Together these used 3.6 vCPU-hours."]}}